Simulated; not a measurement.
{"formula": "SrYAg", "space_group": "I4mm", "property": "electric field gradients and quadrupole couplings", "method": {"name": "r²SCAN", "program": "dft", "known_error": "In our tests on 74 crystals, 83 quadrupole couplings of various elements lay typically 10% from the measured ones, and within 25% four times in five, though small ones can be far off."}, "notes": ["The gradients are for atoms at rest. Vzz is the tensor's principal value of largest size. A coupling is the size of eQVzz/h, for the isotope's tabulated quadrupole moment Q (Stone, IAEA, INDC(NDS)-0833, 2021)."], "caution": "Some of these results are doubtful; see the notes after them.", "structure": {"cell": {"a": 3.759, "c": 13.578}, "sites": [["Sr", "2a", 0, 0, 0], ["Y", "2a", 0, 0, 0.2706], ["Ag", "2a", 0, 0, 0.6613]], "relaxed_in": "r²SCAN", "starting_structure": "a calculated one from the Alexandria database"}, "values": {"sites": {"Sr": {"Vzz_1e21_V_per_m2": -5.26, "asymmetry": 0.0, "Vzz_axis": "along c (towards a neighbouring Y)", "isotope": "87Sr", "quadrupole_coupling_size_MHz": 38.8, "highest_NQR_line_MHz": 6.47}, "Y": {"Vzz_1e21_V_per_m2": 3.26, "asymmetry": 0.0}, "Ag": {"Vzz_1e21_V_per_m2": -0.61, "asymmetry": 0.0}}}, "ground_state": {"method": "r²SCAN", "program": "dft", "energy_above_hull_meV_per_atom": 101, "magnetic_order": "none"}, "notes_on_the_results": {"notes": ["At Y and Ag, a coarser mesh of k-points may change the gradient by up to a quarter, or by 0.04 × 10²¹ V/m² where it is small."]}, "run_times": {"this_property": ["r²SCAN single point with electric field gradients (3 atoms, 10,800 k-points): 8 s on 16 vCPUs (AMD EPYC).", "r²SCAN single point with electric field gradients (3 atoms, 4,096 k-points): 45 s on 4 vCPUs (Intel Xeon).", "Together these used 5.1 vCPU-minutes."]}}